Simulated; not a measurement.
{"formula": "PbZnBP2O9", "space_group": "P-1", "property": "effective masses", "method": {"name": "r²SCAN without spin–orbit coupling or phonons, as the bare bands' conductivity masses, averaged over each edge's carriers at 300 K", "program": "The DFT code and BoltzTraP2 26.3.1", "known_error": "We have no test on magnets or on bands as narrow as its electrons' and holes', whose masses depend strongly on the functional, and whose real carriers often hop as small polarons."}, "notes": ["A carrier's mass is the harmonic mean over directions.", "The distance to the next band is the least at one k-point, among the states within 0.1 eV of the edge.", "A density-of-states mass is that of one band with both spins which would hold as many carriers.", "The moments are held in their order, which a real crystal may have lost at 300 K. Another order, even of nearly the same energy, can halve or double a heavy mass.", "Coordinates of k are in the reciprocal axes of the conventional cell.", "The remaining notes are on the crystal's structure and ground state.", "Where the moments lie on non-metals, the gap in r²SCAN can be far narrower than a hybrid functional's.", "r²SCAN can choose the wrong magnetic order, or give one to a crystal that really has none."], "caution": "Some of these results are doubtful; see the notes after them.", "structure": {"cell": {"a": 5.245, "b": 8, "c": 8.216, "alpha": 89.66, "beta": 78.99, "gamma": 88.76}, "sites": [["Pb", "2i", 0.2451, 0.3101, 0.0861], ["Zn", "2i", 0.2204, 0.8149, 0.1962], ["B", "2i", 0.3741, 0.7403, 0.5448], ["P", "2i", 0.2717, 0.9385, 0.8156], ["P", "2i", 0.293, 0.4325, 0.7031], ["O", "2i", 0.0143, 0.0323, 0.1932], ["O", "2i", 0.0423, 0.3699, 0.8092], ["O", "2i", 0.1988, 0.8074, 0.4421], ["O", "2i", 0.2202, 0.6111, 0.6451], ["O", "2i", 0.2913, 0.7938, 0.9388], ["O", "2i", 0.3765, 0.3266, 0.5447], ["O", "2i", 0.4017, 0.0964, 0.8574], ["O", "2i", 0.4361, 0.8768, 0.6453], ["O", "2i", 0.4954, 0.5618, 0.1926]], "relaxed_in": "r²SCAN", "starting_structure": "a calculated one from the Materials Project"}, "values": {"electron_mass_mₑ": 21, "electron_masses_by_direction_mₑ": {"at 7° from a": 11, "at 4° from the normal to the ab plane": 33, "at 7° from b": 44}, "electron_density_of_states_mass_mₑ": 7.6, "effective_density_of_conduction_states_at_300_K_per_cm3": 5.2e+20, "conduction_bottom_at": "zone-boundary point k = (0, 0, 0.5)", "distance_to_the_next_conduction_band_of_its_spin_eV": 0.0, "distance_to_the_conduction_bottom_of_the_other_spin_eV": 4.0, "hole_mass_mₑ": 4.7, "hole_masses_by_direction_mₑ": {"at 23° from [1−11]": 3.5, "at 17° from [110]": 4.4, "at 18° from [1−1−1]": 8.3}, "hole_density_of_states_mass_mₑ": 4.2, "effective_density_of_valence_states_at_300_K_per_cm3": 2.2e+20, "valence_top_at": "near k = (−0.08, 0.13, 0.39)", "distance_to_the_next_valence_band_of_its_spin_eV": 0.01, "distance_to_the_valence_top_of_the_other_spin_eV": 0.06}, "ground_state": {"method": "r²SCAN", "program": "dft", "energy_above_hull_meV_per_atom": 90, "magnetic_order": "ferromagnetic", "kind_of_order_is_decided_in_this_method": false}, "notes_on_the_results": {"notes": ["The gap of these bands, 1.14 eV, is well under HSE06's, 2.62, so their edges may be other states than the real ones, or have other shapes.", "The remaining notes are on the crystal's structure and ground state.", "The magnetic order is undecided, since the lowest states are too close to rank with confidence.", "The gap depends on the order: in r²SCAN and on the same k-points, another state, with opposed spins and no net moment, has a gap that is 0.07 eV wider."]}, "run_times": {"this_property": ["r²SCAN single point with band energies, 6 runs (28 atoms, 128 k-points, spin-polarised): from 36 s (bands at 1 k-point) to 2.1 min (bands at 320 k-points) on 16 vCPUs (AMD EPYC), summing to 8.2 min.", "BoltzTraP2, band interpolation and Boltzmann transport (28 atoms, 12 bands, 467 irreducible k-points): 6 s on 4 vCPUs (AMD EPYC).", "Together these used 2.2 vCPU-hours."]}}